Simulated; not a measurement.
{"material": "amorphous Sc₀.₈Ba₀.₂O₁.₄ on GaN", "family": "amorphous insulators on GaN and silicon carbide", "design": {"channel": "GaN", "host": "Sc", "guest": "Ba", "share": 0.2, "nitrogen": 0}, "what": "band alignment of amorphous Sc₀.₈Ba₀.₂O₁.₄ on GaN(0001)", "method": "The line-up is the mean of 10 stacks in r²SCAN, and the insulator's edges are the median of 6 vibrating cells in dielectric-dependent PBE0. All were quenched with the learned potential PET-MAD. The channel's edges are HSE06's, with spin–orbit coupling. The code is our DFT code, but for the channel's lattice and spin–orbit shift and the permittivity, which are VASP's. The interfaces are abrupt, with no interlayer. A stack has a gap if r²SCAN gives it over 0.3 eV at its one k-point. The others are averaged in, and the barriers are unsound if they are the majority. VASP is version 6.6.1, in our patched build r9 for the channel, and our patched build r10 for the permittivity. Stacks and cells of the glass are tested by their structures, with limits of our own, and those that fail are left out of the means. A stack fails if no chain of bonds leads through its insulator, if it holds a molecule of N₂, or if it partly crystallised. A cell of the glass fails for either of the last two reasons, and also counts as partly crystallised if neighbouring cations' bond-order vectors q₆ overlap by over 0.5 on average. One with a bond between two anions is also run in r²SCAN on 2×2×2 k-points, and fails unless it has a gap of at least 0.5 eV there. Any that fail several tests are counted under only one. The method's own check against measurements was made without these tests. PET-MAD gives forces in two ways, as the gradient of its energy and by a quicker direct prediction, which needn't agree with it. The glass alone was quenched with the gradient. The stacks, and the glasses in the method's own check against measurements, were quenched with the direct forces. On average, the middles of the stacks' films are 84% as dense as the glass. The optical permittivity is from r²SCAN in VASP.", "check_against_measurements": {"summary": "Barriers for holes were compared with 18 photoemission values from three groups, mostly of simple oxides on GaN. A change of insulator within one group's values was 0.63 eV off, against 1.03 eV for predicting no change, but among the metal oxides alone it was hardly better than predicting no change. Barriers for electrons failed the same check (1.6 eV off, no better than no change), and oxynitrides, the interface's own dipole and the other properties are unchecked.", "properties": {"barrier for holes": {"bar": "missed, with an error in a change of 0.63 eV, where 0.5 was allowed and predicting no change gives 1.03", "least_change_taken_as_resolved": "0.65 eV"}}, "failed": {"barrier for electrons": "an error in a change of 1.63 eV, against a bar of 0.50 and 1.60 for predicting no change"}}, "known_limit": "Against 12 measured cases on GaN and SiC, ten of this method's conduction edges were within about 0.8 eV, as often high as low. MgO's was about 3 eV too low, and that of an oxide of Al and Ti 1.5 eV too high. So a change in the barrier for electrons between insulators was no better than predicting none.", "caveats": ["By our own rule, a cell is partly crystallised if its cations' strongest Bragg peak is over half a perfect crystal's. Glassy ones have 0.15 to 0.4 of it, and some lie between.", "The hybrid's gaps of these glasses can miss those of real films by about 2 eV either way. Silica's is 9.9 eV against a measured 8.9 (Afanas'ev and Stesmans, 2000), and MgO's barriers on GaN are 2.3 eV for holes and 0.1 for electrons, against a measured 1.2 and 2.8 (Supardan and colleagues, 2019)."], "percent_of_stacks_with_a_gap": 100.0, "channel_gap_ev": 3.154, "values": {"electron_barrier_ev": 1.815, "hole_barrier_ev": 0.539, "insulator_gap_ev": 5.508, "density_g_cm3": 3.95, "optical_permittivity": 3.772}, "standard_errors_of_sampling": {"electron_barrier_ev": 0.114, "hole_barrier_ev": 0.103, "insulator_gap_ev": 0.091, "density_g_cm3": 0.029, "optical_permittivity": 0.025}, "tests_of_the_structures": {"stacks": {"calculated": 10, "passed": 10}, "cells_of_the_glass": {"calculated": 6, "passed": 6}}, "definitions": "The barrier for holes is the channel's valence edge less the insulator's, and that for electrons is the insulator's conduction edge less the channel's. By our own rule, the glass's valence edge passes over one filled level for every 20 anions, which in oxides usually puts it 0.2 to 0.7 eV under the highest, and with nitrogen can put it further. Its conduction edge passes over up to as many empty levels that are spread over fewer than ten atoms.", "run_times": ["r²SCAN and HSE06 on the channel's crystal in our DFT code (4 atoms): 11 s on 16 vCPUs (Intel Xeon).", "melt and quench of the insulator on the channel with PET-MAD, 10 runs (285 atoms): 756 to 1,455 s each on 16 vCPUs (AMD EPYC, Intel Xeon).", "r²SCAN relaxation of the stack in our DFT code, 10 runs (375 atoms): 367 to 1,126 s each on 16 vCPUs (AMD EPYC, Intel Xeon).", "melt, quench and vibrations of the glass with PET-MAD, on its energy's gradient, 6 runs (108 atoms): 1,756 to 2,033 s each on 4 vCPUs (Intel Xeon).", "r²SCAN relaxation of the glass in our DFT code, 6 runs (108 atoms): 149 to 285 s each on 16 vCPUs (AMD EPYC, Intel Xeon).", "levels of the glass in our DFT code, once with HSE06 and twice with dielectric-dependent PBE0, 6 runs (108 atoms): 293 to 520 s each on 16 vCPUs (AMD EPYC, Intel Xeon)."]}